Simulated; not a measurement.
{"material": "amorphous Si₀.₆Hf₀.₄O₂ on 3C-SiC", "family": "amorphous insulators on silicon, germanium and other cubic channels", "design": {"channel": "3C-SiC", "host": "Si", "guest": "Hf", "share": 0.4, "nitrogen": 0}, "what": "one cell of amorphous Si₀.₆Hf₀.₄O₂", "formula": "Hf14O70Si21", "method": "Quenched from the melt with the learned potential PET-MAD, which also gave the vibrations, and relaxed with its cell in r²SCAN (our DFT code). The gap with vibrations is from one snapshot, so its difference from the gap at rest is noisy. A gap is at Γ. It passes over one filled level for every 20 anions, and up to as many empty ones that are spread over fewer than ten atoms. The optical permittivity is from r²SCAN in VASP.", "check_against_measurements": {"summary": "This method failed its check, against internal photoemission from one group on 12 channels and photoemission from seven groups on silicon. Between channels, a change in the insulator's conduction edge over the channel's valence edge was 0.68 eV off (root mean square), where 0.5 was allowed and predicting no change gives 0.70. A change of insulator was 0.69 eV off for electrons, against 0.64, and 0.87 for holes, against 0.92. Without silica, both were about twice as far off as predicting no change. Against internal photoemission, the conduction edges of insulators other than silica lay 0.5 eV too low on silicon, on average, and 0.5 eV too high on germanium. Barriers for holes were 0.7 eV too high on average, and Al₂O₃'s and HfO₂'s on silicon 0.9 to 2.3 eV too high. Nine of the alloy channels weren't compared, SiGe among them. The channel's gap, which the barrier for electrons subtracts, is unchecked, as are the density, the permittivity and the bonds.", "properties": {}}, "caveats": ["By our own rule, a cell is partly crystallised if its cations' strongest Bragg peak is over half a perfect crystal's. Glassy ones have 0.15 to 0.4 of it, and some lie between.", "The hybrid's gaps of these glasses can miss those of real films by about 2 eV either way. Silica's is 9.9 eV against a measured 8.9 (Afanas'ev and Stesmans, 2000)."], "quench_ps": 13.8, "partly_crystallised": false, "density_g_cm3": 4.577, "optical_permittivity_zz": 2.657, "gap_ev": {"r2scan": 5.285, "hse06": 6.443, "dielectric_dependent_pbe0": 8.482, "dielectric_dependent_pbe0_with_vibrations": 8.286}, "cations": {"Hf": {"anions_around": 6.143, "median_bond_angstrom": 2.108}, "Si": {"anions_around": 4.0, "median_bond_angstrom": 1.621}}, "largest_force_left_ev_angstrom": 0.045, "structure_from_learned_potential": {"lattice_angstrom": [[11.727, 0.0, 0.0], [0.0, 11.727, 0.0], [0.0, 0.0, 11.727]], "sites_fractional": [["Hf", 0.4361, 0.7466, 0.7805], ["O", 0.1493, 0.8103, 0.8807], ["O", 0.5558, 0.3013, 0.6547], ["Hf", 0.9918, 0.1782, 0.3974], ["O", 0.5598, 0.6737, 0.8649], ["O", 0.365, 0.3172, 0.9357], ["O", 0.9251, 0.6559, 0.2734], ["O", 0.8966, 0.2461, 0.2775], ["O", 0.4816, 0.9663, 0.1311], ["O", 0.9411, 0.5299, 0.9082], ["O", 0.2174, 0.1637, 0.0411], ["O", 0.4217, 0.7501, 0.2159], ["O", 0.3193, 0.3198, 0.258], ["O", 0.9495, 0.1082, 0.7961], ["Si", 0.4598, 0.2245, 0.9653], ["Hf", 0.6037, 0.697, 0.5067], ["Si", 0.4708, 0.6388, 0.2766], ["O", 0.9641, 0.5085, 0.4496], ["Hf", 0.7738, 0.6022, 0.2274], ["Si", 0.781, 0.3144, 0.247], ["O", 0.1009, 0.0024, 0.6818], ["Hf", 0.8236, 0.9358, 0.472], ["Si", 0.4344, 0.0351, 0.7781], ["O", 0.3402, 0.392, 0.678], ["O", 0.9084, 0.3156, 0.7562], ["O", 0.773, 0.0806, 0.4044], ["O", 0.9446, 0.2072, 0.5573], ["Si", 0.7013, 0.2186, 0.0126], ["O", 0.4276, 0.113, 0.8897], ["O", 0.1045, 0.1025, 0.2732], ["O", 0.3241, 0.0422, 0.6946], ["O", 0.8635, 0.8566, 0.328], ["Si", 0.61, 0.1714, 0.6342], ["Hf", 0.1555, 0.9612, 0.3769], ["O", 0.8782, 0.9639, 0.6287], ["Si", 0.8484, 0.2586, 0.6373], ["O", 0.1938, 0.5018, 0.2996], ["O", 0.7861, 0.6847, 0.8579], ["O", 0.794, 0.6085, 0.065], ["Si", 0.2893, 0.449, 0.2169], ["Hf", 0.0077, 0.4932, 0.7598], ["O", 0.2552, 0.7803, 0.6747], ["Hf", 0.2002, 0.3213, 0.9793], ["Si", 0.8727, 0.6399, 0.9565], ["Si", 0.5483, 0.0845, 0.1454], ["Si", 0.6737, 0.6266, 0.8066], ["O", 0.0844, 0.8055, 0.3625], ["Si", 0.4455, 0.3681, 0.5908], ["O", 0.9962, 0.0086, 0.4338], ["O", 0.3909, 0.2926, 0.4905], ["Si", 0.2037, 0.0859, 0.6443], ["Si", 0.0246, 0.8486, 0.9275], ["Hf", 0.1344, 0.0462, 0.1142], ["Si", 0.2095, 0.3526, 0.7003], ["O", 0.737, 0.3011, 0.1168], ["O", 0.451, 0.6638, 0.4148], ["O", 0.9595, 0.7427, 0.9874], ["O", 0.9175, 0.7217, 0.4908], ["O", 0.8824, 0.5501, 0.6526], ["O", 0.4484, 0.9056, 0.8184], ["O", 0.7967, 0.4478, 0.266], ["O", 0.7417, 0.578, 0.4835], ["O", 0.0373, 0.9538, 0.0158], ["O", 0.0298, 0.265, 0.9482], ["O", 0.7827, 0.357, 0.5692], ["O", 0.4661, 0.1871, 0.1004], ["O", 0.3, 0.8591, 0.4118], ["O", 0.3285, 0.0612, 0.3221], ["Si", 0.8792, 0.5903, 0.5196], ["O", 0.5451, 0.0757, 0.7054], ["O", 0.6815, 0.2737, 0.3352], ["O", 0.1146, 0.4156, 0.6207], ["O", 0.5757, 0.0877, 0.2826], ["O", 0.1926, 0.2161, 0.6919], ["O", 0.4656, 0.738, 0.6113], ["O", 0.2305, 0.4386, 0.0922], ["O", 0.1301, 0.2909, 0.4123], ["O", 0.5921, 0.2637, 0.9392], ["O", 0.6813, 0.4879, 0.7971], ["O", 0.8091, 0.2069, 0.9304], ["O", 0.6114, 0.6372, 0.2793], ["O", 0.6622, 0.6523, 0.6672], ["O", 0.307, 0.6612, 0.8428], ["Hf", 0.314, 0.7275, 0.5187], ["Si", 0.6544, 0.1467, 0.3796], ["O", 0.216, 0.9198, 0.1928], ["O", 0.6767, 0.8402, 0.4853], ["O", 0.5184, 0.4836, 0.5628], ["O", 0.9545, 0.8879, 0.8164], ["Hf", 0.2879, 0.2139, 0.3808], ["O", 0.6656, 0.0962, 0.0711], ["Si", 0.1946, 0.7193, 0.7865], ["Hf", 0.1246, 0.4692, 0.4477], ["Si", 0.9297, 0.2232, 0.8677], ["Hf", 0.3755, 0.9084, 0.2463], ["O", 0.2052, 0.0863, 0.5044], ["O", 0.7431, 0.1728, 0.6716], ["O", 0.4077, 0.5255, 0.2287], ["O", 0.1618, 0.3999, 0.8225], ["Hf", 0.678, 0.4693, 0.6306], ["O", 0.2207, 0.5943, 0.5091], ["O", 0.0951, 0.6331, 0.7495], ["Si", 0.9561, 0.7596, 0.3565], ["Si", 0.9688, 0.991, 0.7266], ["O", 0.5878, 0.1459, 0.5003]]}, "structure_after_r2scan": {"lattice_angstrom": [[11.566, -0.511, -0.223], [-0.511, 11.696, -0.19], [-0.223, -0.19, 11.317]], "sites_fractional": [["Hf", 0.4311, 0.7497, 0.7956], ["O", 0.154, 0.8165, 0.8853], ["O", 0.5667, 0.2945, 0.6357], ["Hf", 0.9795, 0.1664, 0.3518], ["O", 0.5521, 0.6775, 0.8807], ["O", 0.37, 0.3428, 0.9172], ["O", 0.9783, 0.598, 0.3619], ["O", 0.8724, 0.2316, 0.2433], ["O", 0.3926, 0.9996, 0.0933], ["O", 0.9405, 0.5389, 0.9485], ["O", 0.2042, 0.1971, 0.0305], ["O", 0.4698, 0.785, 0.226], ["O", 0.3147, 0.3493, 0.2483], ["O", 0.9605, 0.1125, 0.7978], ["Si", 0.4517, 0.2446, 0.943], ["Hf", 0.5949, 0.6779, 0.5218], ["Si", 0.4837, 0.6605, 0.2804], ["O", 0.9879, 0.4805, 0.5573], ["Hf", 0.7947, 0.6017, 0.2969], ["Si", 0.7631, 0.3071, 0.2341], ["O", 0.0974, 0.003, 0.674], ["Hf", 0.8224, 0.9205, 0.4606], ["Si", 0.4252, 0.0351, 0.7713], ["O", 0.3728, 0.3915, 0.6788], ["O", 0.8975, 0.3086, 0.7329], ["O", 0.7491, 0.0442, 0.3726], ["O", 0.9338, 0.205, 0.5173], ["Si", 0.6863, 0.2159, 0.9896], ["O", 0.3986, 0.1262, 0.8741], ["O", 0.1089, 0.0971, 0.2526], ["O", 0.3211, 0.0294, 0.671], ["O", 0.8761, 0.7757, 0.3691], ["Si", 0.6032, 0.1607, 0.6135], ["Hf", 0.1568, 0.965, 0.3693], ["O", 0.8742, 0.9586, 0.6237], ["Si", 0.8424, 0.2564, 0.6001], ["O", 0.1965, 0.5268, 0.2883], ["O", 0.7741, 0.6742, 0.9102], ["O", 0.828, 0.6287, 0.1328], ["Si", 0.2876, 0.4753, 0.2036], ["Hf", 0.9965, 0.4786, 0.8002], ["O", 0.2542, 0.7764, 0.6858], ["Hf", 0.2032, 0.3414, 0.9531], ["Si", 0.8786, 0.6481, 0.0021], ["Si", 0.5073, 0.0908, 0.1123], ["Si", 0.6627, 0.6208, 0.8323], ["O", 0.1149, 0.8018, 0.4253], ["Si", 0.4602, 0.3663, 0.5755], ["O", 0.9821, 0.9915, 0.3968], ["O", 0.4016, 0.2878, 0.4702], ["Si", 0.2047, 0.0893, 0.637], ["Si", 0.0383, 0.8607, 0.9392], ["Hf", 0.2089, 0.0553, 0.1145], ["Si", 0.2339, 0.3515, 0.672], ["O", 0.7186, 0.3072, 0.0973], ["O", 0.4371, 0.6731, 0.4155], ["O", 0.9689, 0.7625, 0.012], ["O", 0.9634, 0.7063, 0.5662], ["O", 0.8571, 0.5407, 0.708], ["O", 0.4439, 0.9148, 0.8279], ["O", 0.7864, 0.4364, 0.2836], ["O", 0.7713, 0.5787, 0.5018], ["O", 0.082, 0.9715, 0.0214], ["O", 0.0158, 0.3193, 0.9174], ["O", 0.7741, 0.3568, 0.5492], ["O", 0.4611, 0.2146, 0.0856], ["O", 0.3241, 0.8926, 0.4245], ["O", 0.3166, 0.0912, 0.2944], ["Si", 0.8992, 0.5779, 0.5766], ["O", 0.5418, 0.0782, 0.7053], ["O", 0.662, 0.2414, 0.3105], ["O", 0.1939, 0.3682, 0.5378], ["O", 0.5431, 0.0514, 0.2514], ["O", 0.2108, 0.2149, 0.7023], ["O", 0.4601, 0.73, 0.623], ["O", 0.2281, 0.4621, 0.071], ["O", 0.0977, 0.3007, 0.3518], ["O", 0.5867, 0.264, 0.9055], ["O", 0.6557, 0.4812, 0.8176], ["O", 0.8012, 0.199, 0.9177], ["O", 0.6203, 0.6366, 0.3181], ["O", 0.6648, 0.6472, 0.6878], ["O", 0.2991, 0.6617, 0.8618], ["Hf", 0.3043, 0.7421, 0.5199], ["Si", 0.6361, 0.1141, 0.3561], ["O", 0.2189, 0.8998, 0.2146], ["O", 0.6765, 0.8234, 0.4915], ["O", 0.5396, 0.4846, 0.5479], ["O", 0.957, 0.8939, 0.8273], ["Hf", 0.2646, 0.2393, 0.3648], ["O", 0.6287, 0.093, 0.0422], ["Si", 0.1893, 0.7153, 0.7979], ["Hf", 0.1102, 0.4754, 0.4292], ["Si", 0.9197, 0.2285, 0.8511], ["Hf", 0.3877, 0.9223, 0.2646], ["O", 0.1951, 0.1029, 0.4932], ["O", 0.7413, 0.1586, 0.6367], ["O", 0.4111, 0.5574, 0.2056], ["O", 0.1663, 0.4116, 0.7781], ["Hf", 0.6893, 0.4632, 0.6482], ["O", 0.2088, 0.6017, 0.5118], ["O", 0.0825, 0.6228, 0.7669], ["Si", 0.9937, 0.7252, 0.4275], ["Si", 0.9693, 0.9899, 0.729], ["O", 0.5681, 0.1157, 0.4784]]}, "run_times": ["r²SCAN and HSE06 on the channel's crystal in our DFT code (8 atoms): 9 s on 16 vCPUs (AMD EPYC).", "melt, quench and vibrations of the glass with PET-MAD, 6 runs (105 atoms): 2,410 to 2,754 s each on 4 vCPUs (AMD EPYC).", "r²SCAN relaxation of the glass in our DFT code, 6 runs (105 atoms): 123 to 707 s each on 16 vCPUs (AMD EPYC, Intel Xeon).", "levels of the glass in our DFT code, once with HSE06 and twice with dielectric-dependent PBE0, 6 runs (105 atoms): 325 to 522 s each on 16 vCPUs (AMD EPYC).", "melt and quench of the insulator on the channel with PET-MAD, 10 runs (240 atoms): 622 to 1,269 s each on 16 vCPUs (AMD EPYC, Intel Xeon).", "r²SCAN relaxation of the stack in our DFT code, 10 runs (240 atoms): 90 to 323 s each on 16 vCPUs (AMD EPYC, Intel Xeon)."]}